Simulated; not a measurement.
{"series": "A free film of a compound in the phase polar orthorhombic (Pca2₁) with (011) faces, 3 layers of cations thick, at its crystal's own lattice, bare", "what_changes": "the compound", "about": "These values are gathered from the members' own records, and the series may have further members that aren't given here. A pair of members is compared in the methods that have both. The methods disagree on it if two put it in opposite orders, each by more than any stated margin, and it's otherwise too close to tell if one is within that margin. Signs are counted likewise. A percentage is null where the mean size is within the margin. Agreement between methods doesn't show that they're right.", "quantities": [{"quantity": "the film's energy over the compound's usual crystal, in meV per cation", "methods_and_checks": ["Single points, in VASP unless another code is named, on r²SCAN+rVV10 structures that the learned potential PET-MAD searched, at 0 K with static nuclei. One-shot HSE06 is HSE06's energy and levels on r²SCAN+rVV10's orbitals, without self-consistency. r²SCAN+rVV10's bare surface energies, as means over Wulff shapes, against 17 measured on oxides, nearly all by calorimetry on powders: 28% off on average (our mark is 25%), and 7 are too large in size; the changes between them are 79% off (mark 50%), and 37 of 49 go the right way. This missed our marks. The measurements disagree too: monoclinic ZrO2 has 3.45 J/m² by its heat of solution (Radha et al., 2009), and 1.93 by that of adsorbing water (Drazin and Castro, 2015). r²SCAN+rVV10's shifts of the outer atoms, against 18 from diffraction on TiO2, Al2O3, MgO and ZnO: 64% off on average (our mark is 40%), and 12 are too large in size; 16 of 18 have the right sign. This missed our marks. A search with twice the effort, from another seed, found a lower form, by over 0.02 J/m², in 0 of 40 bare films that keep their phase. The largest gain was 0.00 J/m², or 0% of their mean surface energy. The records give the forms so found, but a film with no such start may have missed as much."], "members": [{"member": "HfO2", "note": "It has left its phase, as it was cut.", "r²SCAN+rVV10": 1459.2, "r²SCAN": 1278.2, "PBEsol": 1194.9, "LDA": 1394.7, "one-shot HSE06": 1161.6, "HSE06": 1157.5}, {"member": "ZrO2", "note": "It has left its phase, as it was cut.", "r²SCAN+rVV10": 1338.9, "r²SCAN": 1170.0, "PBEsol": 1106.3, "LDA": 1306.8, "one-shot HSE06": 1085.2, "HSE06": 1084.9}, {"member": "Hf0.5Zr0.5O2", "note": "It has left its phase, as it was cut.", "r²SCAN+rVV10": 1390.8, "r²SCAN": 1215.2, "PBEsol": 1144.8, "LDA": 1346.5, "one-shot HSE06": 1114.0, "HSE06": 1111.8}], "agreement": {"margin": 3.0, "all methods": {"on_each_member's_sign": {"agree": 3, "disagree": 0}, "on_each_pair's_order": {"agree": 3, "disagree": 0}}, "r²SCAN against r²SCAN+rVV10": {"on_each_member's_sign": {"agree": 3, "disagree": 0}, "on_each_pair's_order": {"agree": 3, "disagree": 0}, "mean_difference": -175.0, "mean_absolute_difference_as_percent_of_the_mean_size": 12.5, "mean_absolute_difference_in_changes_between_members_as_percent_of_their_mean_size": 10.1}, "PBEsol against r²SCAN+rVV10": {"on_each_member's_sign": {"agree": 3, "disagree": 0}, "on_each_pair's_order": {"agree": 3, "disagree": 0}, "mean_difference": -248.0, "mean_absolute_difference_as_percent_of_the_mean_size": 17.7, "mean_absolute_difference_in_changes_between_members_as_percent_of_their_mean_size": 26.4}, "LDA against r²SCAN+rVV10": {"on_each_member's_sign": {"agree": 3, "disagree": 0}, "on_each_pair's_order": {"agree": 3, "disagree": 0}, "mean_difference": -47.0, "mean_absolute_difference_as_percent_of_the_mean_size": 3.4, "mean_absolute_difference_in_changes_between_members_as_percent_of_their_mean_size": 26.9}, "one-shot HSE06 against r²SCAN+rVV10": {"on_each_member's_sign": {"agree": 3, "disagree": 0}, "on_each_pair's_order": {"agree": 3, "disagree": 0}, "mean_difference": -276.0, "mean_absolute_difference_as_percent_of_the_mean_size": 19.8, "mean_absolute_difference_in_changes_between_members_as_percent_of_their_mean_size": 36.5}, "HSE06 against r²SCAN+rVV10": {"on_each_member's_sign": {"agree": 3, "disagree": 0}, "on_each_pair's_order": {"agree": 3, "disagree": 0}, "mean_difference": -278.0, "mean_absolute_difference_as_percent_of_the_mean_size": 19.9, "mean_absolute_difference_in_changes_between_members_as_percent_of_their_mean_size": 39.7}}}, {"quantity": "the film's gap, in eV", "methods_and_checks": ["Single points, in VASP unless another code is named, on r²SCAN+rVV10 structures that the learned potential PET-MAD searched, at 0 K with static nuclei. One-shot HSE06 is HSE06's energy and levels on r²SCAN+rVV10's orbitals, without self-consistency. The crystals' ionisation energies in HSE06, one-shot or self-consistent, against 9 from photoemission on oxides and GaN: 7% off on average (our mark is 10%), and 3 are too large in size; the changes between them are 71% off (mark 50%), and 24 of 27 go the right way. This missed our marks. A search with twice the effort, from another seed, found a lower form, by over 0.02 J/m², in 0 of 40 bare films that keep their phase. The largest gain was 0.00 J/m², or 0% of their mean surface energy. The records give the forms so found, but a film with no such start may have missed as much. One-shot gaps are wider than self-consistent ones by 10% in TiO2, 32% in CeO2, and within 5% of them in our other compounds that had both."], "members": [{"member": "HfO2", "note": "It has left its phase, as it was cut.", "r²SCAN+rVV10": 4.39, "one-shot HSE06": 5.44, "HSE06": 5.28}, {"member": "ZrO2", "note": "It has left its phase, as it was cut.", "r²SCAN+rVV10": 4.02, "one-shot HSE06": 5.22, "HSE06": 5.06}, {"member": "Hf0.5Zr0.5O2", "note": "It has left its phase, as it was cut.", "r²SCAN+rVV10": 4.09, "one-shot HSE06": 5.3, "HSE06": 5.13}], "agreement": {"margin": 0.05, "all methods": {"on_each_member's_sign": {"agree": 3, "disagree": 0}, "on_each_pair's_order": {"agree": 3, "disagree": 0}}, "one-shot HSE06 against r²SCAN+rVV10": {"on_each_member's_sign": {"agree": 3, "disagree": 0}, "on_each_pair's_order": {"agree": 3, "disagree": 0}, "mean_difference": 1.15, "mean_absolute_difference_as_percent_of_the_mean_size": 27.7, "mean_absolute_difference_in_changes_between_members_as_percent_of_their_mean_size": 43.2}, "HSE06 against r²SCAN+rVV10": {"on_each_member's_sign": {"agree": 3, "disagree": 0}, "on_each_pair's_order": {"agree": 3, "disagree": 0}, "mean_difference": 0.99, "mean_absolute_difference_as_percent_of_the_mean_size": 23.8, "mean_absolute_difference_in_changes_between_members_as_percent_of_their_mean_size": 40.5}}}, {"quantity": "the vacuum's level beside the polarisation's negative face, over that beside its positive one, in eV", "methods_and_checks": ["Single points, in VASP unless another code is named, on r²SCAN+rVV10 structures that the learned potential PET-MAD searched, at 0 K with static nuclei. One-shot HSE06 is HSE06's energy and levels on r²SCAN+rVV10's orbitals, without self-consistency. It hasn't been checked against measurements. A search with twice the effort, from another seed, found a lower form, by over 0.02 J/m², in 0 of 40 bare films that keep their phase. The largest gain was 0.00 J/m², or 0% of their mean surface energy. The records give the forms so found, but a film with no such start may have missed as much."], "members": [{"member": "HfO2", "note": "It has left its phase, as it was cut.", "r²SCAN+rVV10": 1.47, "r²SCAN": 1.48, "PBEsol": 1.36, "LDA": 1.34}, {"member": "ZrO2", "note": "It has left its phase, as it was cut.", "r²SCAN+rVV10": 1.33, "r²SCAN": 1.33, "PBEsol": 1.23, "LDA": 1.23}, {"member": "Hf0.5Zr0.5O2", "note": "It has left its phase, as it was cut.", "r²SCAN+rVV10": 1.42, "r²SCAN": 1.42, "PBEsol": 1.31, "LDA": 1.31}], "agreement": {"margin": 0.05, "all methods": {"on_each_member's_sign": {"agree": 3, "disagree": 0}, "on_each_pair's_order": {"agree": 2, "disagree": 0, "too_close_to_tell": 1}}, "r²SCAN against r²SCAN+rVV10": {"on_each_member's_sign": {"agree": 3, "disagree": 0}, "on_each_pair's_order": {"agree": 2, "disagree": 0, "too_close_to_tell": 1}, "mean_difference": 0.00333, "mean_absolute_difference_as_percent_of_the_mean_size": 0.2, "mean_absolute_difference_in_changes_between_members_as_percent_of_their_mean_size": 7.1}, "PBEsol against r²SCAN+rVV10": {"on_each_member's_sign": {"agree": 3, "disagree": 0}, "on_each_pair's_order": {"agree": 2, "disagree": 0, "too_close_to_tell": 1}, "mean_difference": -0.107, "mean_absolute_difference_as_percent_of_the_mean_size": 7.6, "mean_absolute_difference_in_changes_between_members_as_percent_of_their_mean_size": 7.1}, "LDA against r²SCAN+rVV10": {"on_each_member's_sign": {"agree": 3, "disagree": 0}, "on_each_pair's_order": {"agree": 2, "disagree": 0, "too_close_to_tell": 1}, "mean_difference": -0.113, "mean_absolute_difference_as_percent_of_the_mean_size": 8.1, "mean_absolute_difference_in_changes_between_members_as_percent_of_their_mean_size": 21.4}}}]}